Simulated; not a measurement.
{"formula": "RaLaMgRuO6", "space_group": "I-4", "property": "magnetic ordering temperature, exchange couplings and magnons", "method": {"name": "r²SCAN linear response, with a classical Monte Carlo", "program": "The DFT code and UppASD 6.0.2", "known_error": "On insulators it came within a fifth of the measured ordering temperature for 10 of 16 in our first test, but within a quarter for only 3 of 11 in a second, where it gave 0.5 to 5 times the measured one."}, "notes": ["The spins are turned slightly, with all the electrons free to relax, and the energy is mapped on E = −Σ J e·e over pairs of unit vectors, so a positive J favours parallel spins.", "The magnons are from linear spin-wave theory without anisotropy.", "The response is on a k-mesh of 75 points, with 212 empty bands and a smearing of 0.05 eV.", "Moments on 4d and 5d elements, here Ru, often shrink when they're turned far, which this model leaves out. Of the insulators on which we first tested this response against measurement, only one had such spins.", "The Curie–Weiss temperature is much rougher than an ordering temperature, and can have the wrong sign where couplings compete.", "A coupling's neighbours are the number of such pairs that an atom of its first site has, on average.", "With the same couplings, quantum spins S would have mean-field and Curie–Weiss temperatures (S + 1)/S times as large as these classical ones.", "An element's sites are numbered as they come in the structure.", "The values leave out spin–orbit coupling.", "The remaining notes are on the crystal's structure and ground state.", "Nearly all the compounds of Ra from which the hull is built are copies of like elements' compounds, so a missing competing phase is likelier than usual.", "The magnetic orders were compared without spin–orbit coupling, which is strong on Ru, and can change which is lowest.", "r²SCAN can choose the wrong magnetic order, or give one to a crystal that really has none."], "caution": "Some of these results are doubtful; see the notes after them.", "structure": {"cell": {"a": 5.648, "c": 8.133}, "sites": [["Ra", "2a", 0, 0, 0], ["La", "2b", 0, 0, 0.5], ["Mg", "2c", 0, 0.5, 0.25], ["Ru", "2d", 0, 0.5, 0.75], ["O", "4f", 0, 0.5, 0.5084], ["O", "8g", 0.2017, 0.2176, 0.7312]], "relaxed_in": "r²SCAN", "starting_structure": "a guess, made by putting other elements into another crystal's structure, with its cell estimated from like compounds, by learned potentials and a fit to DFT's volumes"}, "values": {"neel_temperature_K": 33, "mean_field_temperature_K": 72, "curie_weiss_temperature_K": -166, "model_keeps_the_order": true, "magnon_bandwidth_meV": 21, "fastest_magnon_speed_km_per_s": 13, "slowest_magnon_speed_km_per_s": 1.6, "mean_spins_with_what_they_induce_μB": {"Ru": 2.91}, "chief_couplings": [{"pair": "Ru–Ru", "distance_Å": 5.65, "neighbours": 4, "spins": "opposed", "J_meV": -4.61}, {"pair": "Ru–Ru", "distance_Å": 5.7, "neighbours": 8, "spins": "half opposed", "J_meV": -3.1}, {"pair": "Ru–Ru", "distance_Å": 7.99, "neighbours": 4, "spins": "parallel", "J_meV": 0.05}]}, "ground_state": {"method": "r²SCAN", "program": "dft", "energy_above_hull_meV_per_atom": 48, "magnetic_order": "antiferromagnetic"}, "notes_on_the_results": {"notes": ["In this calculation it is an insulator. The moments on O1 (0.13 μB) and O2 (0.12 μB) count as induced, and not as spins.", "All of one atom's couplings add up to: Ru +18.1 meV. In such a sum each counts as positive where it favours this order. The model fades them out between 7 and 14 Å, and each sum is of the faded ones, though the chief couplings are given whole. Pairs that the crystal's symmetry relates have different couplings in this order, which no Heisenberg model on a rigid lattice would give. The couplings are therefore averaged, and then add up to: Ru +18.7 meV. In the model, parallel spins lie 31 meV per spin above this order, with the structure held.", "In the model this order is stable against every small turn, so no spiral, canting or other order lies lower. That is for the averaged couplings. With those that were calculated, a small turn lowers this order's energy.", "In one direction its order has next to no stiffness, since its layers or chains are hardly coupled or since couplings cancel, and a lone layer or chain of such spins never quite orders. So the Monte Carlo's figure is only an estimate: the temperature at which the order spreads across the finite sample that was simulated, or across one of its layers. Whether and where the real crystal orders would depend on its anisotropy and on quantum fluctuations, which are left out. Couplings that oppose this order cancel 40% of those that favour it. The Monte Carlo's figure is sensitive to errors in that share.", "In our tests this response put near neighbours' couplings up to about 4 meV too far in favour of the order that it started from. With couplings as weak as these, that can decide whether the order is stable, and raise its temperature and its magnons' energies and speeds.", "The remaining notes are on the crystal's structure and ground state.", "Without a U, the gap in r²SCAN of a compound with moments on an open d shell can be several times too narrow."]}, "run_times": {"this_property": ["r²SCAN single point (20 atoms, 72 k-points, spin-polarised, light settings): 19 s on 16 vCPUs (Intel Xeon).", "r²SCAN single point with exchange couplings (20 atoms, 75 k-points, spin-polarised): 5.6 min on 16 vCPUs (Intel Xeon).", "UppASD, classical Heisenberg Monte Carlo temperature scan with the model's ground state and spin waves (2 spins and 86 couplings per cell, supercells of some thousands of spins): 25 s on 16 vCPUs (Intel Xeon).", "Together these used 1.7 vCPU-hours."]}}